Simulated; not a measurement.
{"formula": "InGa7As8", "space_group": "F-43m", "property": "dielectric response", "method": {"name": "r²SCAN perturbation theory, at 0 K", "program": "dft", "known_error": "In our tests against measurements, in r²SCAN, electronic permittivities of main-group and closed-shell compounds were typically 4% too high (65 crystals), and static ones under 20 were 4% off (85, mostly measured at room temperature)."}, "notes": ["In our tests on crystals that have gaps under 1.5 eV and no Pb or Bi, the electronic permittivity was up to 40% off.", "The indices and the reflectance, at normal incidence, hold well below the gap and above the vibrations, and the polarisability is by Clausius and Mossotti's relation.", "Tensors have x along a and y in the plane of a and b, and a Born tensor is that of the atom at its site's listed position, with a row for each direction of the field. An element's sites are numbered in the structure's order.", "The listed frequencies are harmonic, at Γ and transverse, with each degenerate set given once. Stability away from Γ wasn't calculated.", "The static permittivity is for a cell that keeps its shape, so it leaves out any part from a piezoelectric strain."], "caution": "Some of these results are doubtful; see the notes after them.", "structure": {"cell": {"a": 11.448}, "sites": [["In", "4a", 0, 0, 0], ["Ga", "4b", 0.5, 0.5, 0.5], ["Ga", "24g", 0.0001, 0.25, 0.25], ["As", "16e", 0.1298, 0.1298, 0.1298], ["As", "16e", 0.625, 0.625, 0.625]], "relaxed_in": "r²SCAN", "starting_structure": "an ordered model of a disordered alloy, made by putting other elements into a structure from the Materials Project or the Crystallography Open Database and relaxing it with the learned potential PET-OMat"}, "values": {"static_permittivity": 14.1, "electronic_permittivity": 12.0, "ionic_permittivity": 2.14, "refractive_index": 3.46, "principal_refractive_indices": [3.462, 3.462, 3.462], "birefringence": 0.0, "reflectance_below_the_gap": 0.305, "electronic_polarisability_Å3_per_formula_unit": 70.3, "static_permittivity_tensor": [[14.1, 0, 0], [0, 14.1, 0], [0, 0, 14.1]], "electronic_permittivity_tensor": [[12.0, 0, 0], [0, 12.0, 0], [0, 0, 12.0]], "born_charges_e": [{"site": "In", "mean": 2.33}, {"site": "Ga1", "mean": 2.18}, {"site": "Ga2", "mean": 2.21, "tensor": [[2.33, 0, 0], [0, 2.14, -0.03], [0, -0.03, 2.14]]}, {"site": "As1", "mean": -2.27, "tensor": [[-2.27, 0.13, 0.13], [0.13, -2.27, 0.13], [0.13, 0.13, -2.27]]}, {"site": "As2", "mean": -2.17, "tensor": [[-2.17, -0.02, -0.02], [-0.02, -2.17, -0.02], [-0.02, -0.02, -2.17]]}], "infrared_active_frequencies_cm-1": [55, 78, 199, 225, 227, 244, 249, 259], "permittivity_that_each_adds": [0.02, 0.0, 0.02, 0.05, 0.0, 0.07, 0.01, 1.96], "other_optical_frequencies_cm-1": [62, 62, 81, 207, 215, 218, 237, 238, 253, 254], "highest_polar_longitudinal_frequency_cm-1": 280}, "ground_state": {"method": "r²SCAN", "program": "dft", "energy_above_hull_meV_per_atom": 14, "magnetic_order": "none"}, "notes_on_the_results": {"notes": ["The k-mesh may be coarse for the vibrations. It wasn't refined further, since a small error in their forces would change the static permittivity by under 4%.", "The least direct gap is only 0.68 eV in r²SCAN, whose gaps are usually too narrow, so the electronic permittivity and the figures that follow from it may be too large. In our tests r²SCAN's ε∞ was 7% above measurement in GaAs, but 29% in Cu₂O, whose band edge has d states.", "Of the 2.14 that the ions add to the mean permittivity, 1.96 comes from the vibration at 259 cm⁻¹ (kinetic energy 51% Ga and 48% As). The polar vibrations' mean frequency, weighted by what each adds and taken over inverse squares, is 258 cm⁻¹. That leaves out those under 227 cm⁻¹, which together add only 0.10.", "The lowest optical vibration's kinetic energy is 40% As, 39% In and 21% Ga, and the highest one's 51% Ga and 48% As.", "The remaining notes are on the crystal's structure and ground state.", "At its size, the gap in r²SCAN is typically 20 to 40% too narrow, by our tests, and can be under half the real one."]}, "run_times": {"this_property": ["r²SCAN DFPT Γ-point phonons, permittivity and Born charges with their ground state (16 atoms, 5×5×5 k-mesh, 5×5×5 k-mesh for the density and further k-points of its own for the field's response): 1.9 min on 16 vCPUs (AMD EPYC)."]}}